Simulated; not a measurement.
{"step": "2 NH2* → NH3* + NH*", "face": "Ni(111)", "about": "Part of a network of reactions for the thermal atomic layer deposition of Ni on itself. The slab was cut from the crystal at rev-vdW-DF2's lattice (a = 3.497 Å), and is 6.1 Å thick, with its lowest 50% of atoms held. It's a magnet in rev-vdW-DF2, with up to 0.7 μB on an atom, and the learned potentials that proposed its structures take no spin. In rev-vdW-DF2's tests of this slab with Cl, CO and an adatom, a finer k-mesh than the energies' moved an energy of adsorption by up to 0.01 eV (0.8%), a wider cell (where the site was the same) by 0.007 eV (0.4%), and more held layers by 0.01 eV (0.6%), where the percentages are of those energies' mean size. r²SCAN+rVV10 makes the clean slab a stronger magnet than rev-vdW-DF2 does (0.81 μB an atom against 0.65), and can stand apart on it: counted from CH₄ and H₂, it puts a C atom 0.48 eV higher, against at most 0.13 on the pure metals without spin.", "method": "Plane-wave PAW DFT in our DFT code. rev-vdW-DF2 made the structures and vibrations, from starts that learned potentials proposed, and r²SCAN+rVV10, optB88-vdW and RPBE are single points on those structures. optB88-vdW is close kin to rev-vdW-DF2, so their agreement shows little, and RPBE has no dispersion, so it binds large fragments too weakly. A star marks what is adsorbed. Each fragment is alone in its cell on a clean face, where a film that grows is crowded and rough. Energies are electronic, with no zero-point energy unless they say so. The slab is Ni64, with its lowest 32 atoms held, in a cell of 0.85 nm² by 22.5 Å, with a dipole correction. Its k-mesh is 2×2 shifted for structures and 3×3 shifted for energies, which are extrapolated from a Gaussian smearing of 0.2 eV. Each energy had a search for lower electronic states. rev-vdW-DF2's also tested for a magnet, and the other methods have spin only where it found one. Wavenumbers are with the slab held still, so by the reduced mass the stretch of a bond to one of its atoms is too low, by up to about half where that atom is much the lighter. Reactants and products are each at their lowest found, and apart, from runs that aren't among those timed here. Atoms count as bonded within 1.22 times the sum of their covalent radii plus 0.1 Å, and hollows of different stacking aren't told apart.", "search": "The learned potential PET-MAD began 18 scans and 40 guesses with the bonds half made, and refined the lowest, which it also tried at 24 other places. Another learned potential climbed from 32 copies of the lowest tops. DFT tried 2 of the lowest paths, and a lower one may exist. Moves between sites and conformers are taken to be faster than the step. One calculator jumped between all these structures, which is the likely cause of any warning on its trajectory's energy.", "known_errors": ["Against 15 barriers of small molecules on Ru, Rh, Ir and NiAl, derived from measurements (three are those of functionals that match molecular beams, one of them RPBE), the mean absolute error was 0.41 eV (46% of the mean size) in rev-vdW-DF2, 0.50 (55%) in r²SCAN+rVV10, 0.35 (39%) in optB88-vdW and 0.16 (18%) in RPBE. On average rev-vdW-DF2 put the 7 from the gas 0.56 eV (77%) too low, the 5 splittings on the surface 0.29 eV (31%) too low and the 3 recombinations 0.28 eV (22%) too high. In rev-vdW-DF2, 29 differences between them of over 0.2 eV (0.87 on average) were 58% off, and 86% had the right sign. So rev-vdW-DF2 missed our pass mark (0.2 eV and 25%, with differences under 50% off and 85% right in sign). RPBE met it. Trends between faces are barely tested. No measured case had a halogen, a precursor or a large ligand, or was on Mo or a silicide.", "A random 162 steps were searched again on PET-MAD alone, about three times as hard and from another seed. In rev-vdW-DF2 its top was over 0.1 eV lower (about 14% of a typical barrier) in 24, and that much higher in 11. Only 10 of the lower ones were converged saddles that lead to the products, and those were at most 0.5 eV lower.", "As a test of the program alone, VASP made r²SCAN+rVV10 single points on the same structures for 1099 steps of smaller fragments without spin. Its barriers differed from our DFT code's by a mean 0.004 eV (0.6% of their mean size), and by at most 0.03."], "outcome": "The top is a saddle that was converged on DFT's forces, with a negative curvature along its mode. DFT relaxations from its two sides gave the structures before and after it. Those could stop at 0.05 eV/Å, so either may be a shelf and no true minimum.", "top_above_the_reactants_eV": {"rev-vdW-DF2": 0.78, "r²SCAN+rVV10": 0.8, "optB88-vdW": 0.8, "RPBE": 0.76, "range": "0.04 eV, 5% of their mean size (0.02 eV without RPBE)"}, "reaction_energy_eV": {"rev-vdW-DF2": -0.4, "r²SCAN+rVV10": -0.25, "optB88-vdW": -0.39, "RPBE": -0.45, "range": "0.20 eV, 54% of their mean size (0.15 eV without RPBE)", "signs": "agree"}, "rates": {"about": "By transition-state theory, at kT/h over the highest in free energy of the top and the two sides, with no tunnelling, diffusion or count of equivalent paths. Where two fragments meet, a constant is per site, and is to be multiplied by both coverages. The adsorbate's atoms vibrate harmonically on a rigid slab, with imaginary modes and those under 50 cm⁻¹ raised to that, which understates the entropy of what is loosely bound.", "°C": [200, 300, 400], "forward": {"rev-vdW-DF2_zero_point_change_to_the_top_eV": -0.14, "rev-vdW-DF2_prefactor_over_the_top_at_300_°C_per_s": "8.0e+12", "log10_rate_constant_per_s": {"rev-vdW-DF2": [6.0, 7.3, 8.1], "r²SCAN+rVV10": [5.9, 7.1, 8.0], "optB88-vdW": [5.8, 7.1, 8.0], "RPBE": [6.2, 7.4, 8.3], "range": [0.4, 0.3, 0.3], "range_without_RPBE": [0.2, 0.2, 0.1]}}, "backward": {"rev-vdW-DF2_zero_point_change_to_the_top_eV": -0.16, "rev-vdW-DF2_prefactor_over_the_top_at_300_°C_per_s": "1.1e+12", "log10_rate_constant_per_s": {"rev-vdW-DF2": [1.1, 3.0, 4.4], "r²SCAN+rVV10": [2.5, 4.2, 5.4], "optB88-vdW": [1.1, 3.0, 4.4], "RPBE": [0.8, 2.7, 4.1], "range": [1.7, 1.5, 1.3], "range_without_RPBE": [1.4, 1.2, 1.0]}}}, "in_rev-vdW-DF2": {"apart": {"NH2*": "N to 2 Ni", "NH3*": "N to 1 Ni", "NH*": "N to 3 Ni"}, "along_the_path": {"before": {"eV_against_the_top_on_the_structures_mesh": -0.71, "parting_N1–H3_Å": 1.02, "forming_H3–N4_Å": 2.74, "bonded": "N to 2 Ni (×2)"}, "top": {"eV_against_the_top_on_the_structures_mesh": 0.0, "parting_N1–H3_Å": 1.16, "forming_H3–N4_Å": 1.51, "bonded": "N to 3 Ni; N to 1 Ni"}, "after": {"eV_against_the_top_on_the_structures_mesh": -1.05, "parting_N1–H3_Å": 2.55, "forming_H3–N4_Å": 1.02, "bonded": "N to 3 Ni; N to 1 Ni"}}, "at_the_top": {"bonds_to_the_slab_Å": {"N1–Ni(s)": [1.92, 1.92, 2.14], "N4–Ni(s)": [1.91]}, "own_bonds_Å": {"N1–H2": 1.03, "N1–H3": 1.16, "N4–H5": 1.03, "N4–H6": 1.03}, "bader_charge_e": -0.66, "bader_charges_e": {"N1": -1.14, "H2": 0.36, "H3": 0.48, "N4": -1.04, "H5": 0.34, "H6": 0.34}, "work_function_eV": {"clean": 5.33, "with_it": 4.66}, "d_band_centre_of_the_bonded_atoms_when_clean_eV": -1.46, "moment_of_the_cell_μB": {"clean": 41.45, "with_it": 41.06}, "largest_move_of_a_slab_atom_Å": 0.15, "wavenumbers_cm-1": "482i 118 162 305 341 446 477 642 661 702 760 1023 1136 1487 1558 3279 3326 3414", "structure_Å": "N1 0.00 0.00 1.40; H2 0.66 0.38 2.09; H3 -0.89 -0.52 1.92; N4 -2.19 -1.27 2.04; H5 -2.15 -2.19 2.48; H6 -2.97 -0.76 2.49; Ni(s) 0.24 -1.35 0.06; Ni(s) -1.06 0.88 0.06; Ni(s) 1.43 0.83 0.03; Ni(s) -2.36 -1.36 0.14"}}, "run_times": ["a search for a fragment's poses with the learned potential PET-MAD (67 atoms): 70 s on 16 vCPUs (AMD EPYC).", "a search for a step's saddles with the learned potential PET-MAD (70 atoms): 1,302 s on 16 vCPUs (AMD EPYC 9755).", "rev-vdW-DF2 search for a saddle and its ends in our DFT code, with the learned potential PET-MAD choosing the steps (70 atoms): 1,262 s on 16 vCPUs (Intel Xeon 6975P-C).", "rev-vdW-DF2 relaxation of a slab in our DFT code (64 atoms): 78 s on 16 vCPUs (AMD EPYC).", "rev-vdW-DF2 single point on a slab in our DFT code, with a search for lower electronic states, 3 runs (64 to 70 atoms): 145 to 291 s each on 16 vCPUs (AMD EPYC, AMD EPYC 9755, Intel Xeon).", "r²SCAN+rVV10 single point on a slab in our DFT code, with a search for lower electronic states, 2 runs (64 to 70 atoms): 550 to 837 s each on 16 vCPUs (AMD EPYC 9755, Intel Xeon).", "optB88-vdW single point on a slab in our DFT code, with a search for lower electronic states, 2 runs (64 to 70 atoms): 158 to 313 s each on 16 vCPUs (AMD EPYC, AMD EPYC 9755).", "RPBE single point on a slab in our DFT code, with a search for lower electronic states, 2 runs (64 to 70 atoms): 212 to 316 s each on 16 vCPUs (AMD EPYC 9755, Intel Xeon).", "searches for saddles and their ends with a learned potential, and not DFT (70 atoms): 19 s on one shared H100.", "rev-vdW-DF2 force constants of an adsorbate by finite differences in our DFT code (70 atoms): 1,250 s on 16 vCPUs (AMD EPYC 9755)."]}